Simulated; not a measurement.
{"formula": "GdPdBi", "space_group": "F-43m", "property": "the elastic constants, and the bulk, shear and Young's moduli", "method": {"name": "small strains, starting from the crystal as relaxed in vdW-DF-cx", "program": "VASP 6.6.1", "run_in": "vdW-DF-cx", "as_run": ["VASP strained the relaxed crystal, in vdW-DF-cx."], "in_general": "The cell is strained slightly along each independent direction, its atoms are relaxed, and the elastic constants are read from the stresses, in the ground state's own method and magnetic order. The moduli are Hill's means for a dense polycrystal at 0 K. They say how a perfect crystal gives at first, and nothing of when it yields or breaks. Our DFT code, VASP or ABINIT gives the forces and stresses, and our own scripts fit the constants to them. Outside our DFT code they also relax the atoms, and they correct VASP's stress for its cutoff."}, "notes": ["VASP strained the relaxed crystal, in vdW-DF-cx."], "structure": {"cell": {"a": 6.68}, "sites": [["Gd", "4a", 0, 0, 0], ["Pd", "4c", 0.25, 0.25, 0.25], ["Bi", "4b", 0.5, 0.5, 0.5]], "relaxed_in": "vdW-DF-cx", "starting_structure": "a calculated one from the Materials Project"}, "values": {"bulk_modulus_in_GPa": 85, "shear_modulus_in_GPa": 39, "Young's_modulus_in_GPa": 102}, "notes_on_the_results": {"notes": ["Elastic constants in GPa (atoms relaxed under strains of about 2%, averaged over magnetic domains): C₁₁ = 138, C₁₂ = 58.6, C₄₄ = 38.5.", "A polycrystal, by Hill's mean: bulk modulus 85.1 GPa, shear modulus 39.0 GPa, Young's modulus 102 GPa, Poisson's ratio 0.30."]}, "run_times": {"this_calculation": ["The learned potential PET-OMat, finite-difference Hessian to precondition DFT's relaxation, 5 runs (6 atoms): 9 to 10 s each on 4 vCPUs (AMD EPYC), summing to 46 s.", "VASP, vdW-DF-cx relaxation in a fixed cell for the elastic constants, 5 runs (6 atoms, 14×14×14 k-mesh, spin-polarised): from 31 min (2 steps) to 2.9 h (3 steps) on 16 vCPUs, summing to 10 h.", "Together these used 161 vCPU-hours."]}}